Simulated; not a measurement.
{"formula": "Zn2Co3O8", "space_group": "P-1", "property": "relaxed structure and formation energy", "method": {"name": "r²SCAN+U (U = 2.3 eV on Co)", "program": "dft", "known_error": "On oxides and halides with a U in our tests, it missed measured formation enthalpies by 0.03 eV per atom and volumes by 1% on average. Its competing phases and elements may have used any of our builds. Put on one zero, their energies agreed within 0.13 meV per atom in nine of ten, but about one magnetic run in fifty ended in another state."}, "notes": ["The hull is built from a list of measured and predicted phases of these elements, in the same method. Most of those were relaxed by a learned potential and then loosely by DFT, which in a few left the potential's cell as it was.", "The energies of the metals with a U, and of O₂, F₂ and Cl₂, each have a shift that is fitted to measured formation enthalpies.", "A label such as Co1 counts that element's sites, in the structure's order.", "The formation energy is relative to hcp Zn, Co's fitted energy and O₂'s fitted energy.", "Its gap is called direct or indirect in the zone of the magnetic cell, which is twice as large as the crystal's primitive cell and folds its bands.", "In our tests on oxides, the gap in r²SCAN with a U missed measured ones by 0.5 eV on average, and was about as often too wide as too narrow.", "r²SCAN+U can choose the wrong magnetic order, or give one to a crystal that really has none.", "With a U, an order of the d orbitals can distort a crystal far more than it really does."], "caution": "Some of these results are doubtful; see the notes after them.", "structure": {"cell": {"a": 4.837, "b": 5.535, "c": 5.595, "alpha": 60.89, "beta": 89.37, "gamma": 78}, "sites": [["Zn", "2i", 0.1163, 0.5798, 0.705], ["Co", "1a", 0, 0, 0], ["Co", "2i", 0.4946, 0.999, 0.2539], ["O", "2i", 0.1271, 0.2226, 0.6646], ["O", "2i", 0.1298, 0.2249, 0.1171], ["O", "2i", 0.3814, 0.797, 0.0938], ["O", "2i", 0.4095, 0.7898, 0.5938]], "relaxed_in": "r²SCAN+U (U = 2.3 eV on Co)", "before_relaxation": {"source": "a calculated one from the Materials Project", "space_group": "C2/m", "cell": {"a": 10.146, "b": 5.665, "c": 4.823, "beta": 109.87}, "sites": [["Zn", "4i", 0.2816, 0, 0.8431], ["Co", "2a", 0, 0, 0], ["Co", "4h", 0, 0.2563, 0.5], ["O", "4i", 0.1038, 0, 0.4147], ["O", "4i", 0.3965, 0, 0.568], ["O", "8j", 0.1113, 0.225, 0.9]]}}, "values": {"formation_energy_eV_per_atom": -1.146, "energy_above_hull_meV_per_atom": 148, "band_gap_eV": 1.07, "gap_is_direct": false, "least_direct_gap_eV": 1.09, "density_g_per_cm3": 5.68, "volume_Å3_per_atom": 9.79, "magnetic_order": "antiferromagnetic", "kind_of_order_is_decided_in_this_method": true, "net_moment_μB_per_formula_unit": 0.0, "dimensions_of_bonding": 3, "is_polar": false, "nearest_neighbours_Å": {"Co–O": 1.78, "Zn–O": 1.93}, "neighbours": {"Zn": "6 O (5 at 1.93 to 2.17 and 1 at 2.68 Å) [distorted ZnO₆ trigonal prism]", "Co1 and Co2": "6 O at 1.78 to 1.90 Å [CoO₆ octahedron, angles 82 to 98°]", "O1 and O2": "2 Co at 1.86 to 1.90 Å and 2 Zn at 2.02 to 2.17 Å", "O3": "3 Co (2 at 1.88 and 1 at 1.90 Å) and 1 Zn at 2.68 Å", "O4": "2 Co at 1.78 and 1.87 Å and 1 Zn at 1.93 Å"}, "shortest_distances_of_other_pairs_Å": {"Co–Co": 2.76, "Zn–Co": 2.99, "Zn–Zn": 3.12}, "lowest_mixture_of_other_formulas": [{"formula": "ZnCo2O4", "space_group": "Fd-3m", "share_of_atoms": 0.808, "formation_energy_eV_per_atom": -1.439, "structure_is_from": "the Materials Project"}, {"formula": "O2", "share_of_atoms": 0.115}, {"formula": "ZnO", "space_group": "P6_3mc", "share_of_atoms": 0.077, "formation_energy_eV_per_atom": -1.71, "structure_is_from": "the Materials Project"}], "energy_above_that_mixture_meV_per_atom": 148}, "notes_on_the_results": {"notes": ["DFT reaches this structure both by itself and after a learned potential has taken the relaxation's first steps. No distortion of lower symmetry was looked for, except any that an order of spins or orbitals brings, so the crystal may be unstable against one.", "The crystal's relaxation began in space group C2/m with 13 atoms in the primitive cell, and didn't keep that symmetry.", "Through its 6 O, Zn shares edges with 2 Zn and 3 Co, and corners with 7 Co. Through its 6 O, Co1 shares edges with 2 Zn and 4 Co, and corners with 6 Zn. Through its 6 O, Co2 shares edges with 2 Zn and 4 Co, and corners with 4 Zn.", "Another structure of this formula, one from the Materials Project in space group P6_3mc, lies 35 meV per atom below the crystal. That structure has a formation energy of −1.182 eV per atom and 9.8 Å³ per atom, and is listed with 26 atoms in its primitive cell. On its own mesh of k-points, that structure's gap is 1.1 eV in r²SCAN+U (a full calculation may find another magnetic order, and a gap that differs by about 1 eV).", "Occupations of the d shells' natural orbitals, out of 1 for each spin, with U = 2.3 eV on Co: Co1, majority 1.00 × 2, 0.99, 0.56, 0.53 and minority 0.99 × 2, 0.48, 0.36, 0.17; Co2, majority 1.00, 0.99 × 2, 0.51, 0.49 and minority 0.99 × 2, 0.48, 0.36, 0.30.", "The electrons with a U may settle in several states, and this is the lowest that a search found in this cell. The orbitals with a U have less symmetry than the starting structure, and the atoms were free to follow."]}, "run_times": {"relaxation_and_ground_state": ["The learned potential PET-OMat, first guess at the structure, which DFT may not use (13 atoms): 14 s on 4 vCPUs (AMD EPYC).", "r²SCAN+U single point, 16 runs (13 atoms): from 12 s (150 k-points, light settings) to 58 s (72 k-points, spin-polarised) on 4 vCPUs (AMD EPYC), summing to 6.5 min.", "r²SCAN+U single point, 37 runs (spin-polarised): from 6 s (26 atoms, 24 k-points, light settings) to 65 s (13 atoms, 210 k-points, light settings) on 16 vCPUs (AMD EPYC), summing to 12 min.", "r²SCAN+U search for the lowest filling of the orbitals, 6 runs (spin-polarised, light settings): from 84 s (13 atoms, 3×3×3 k-mesh) to 8.2 min (13 atoms, 24 k-points) on 4 vCPUs (AMD EPYC), summing to 25 min.", "r²SCAN+U relaxation, 15 runs (spin-polarised): from 7 s (13 atoms, 48 k-points, 2 steps) to 98 s (26 atoms, 168 k-points, 6 steps) on 16 vCPUs (AMD EPYC), summing to 9.1 min.", "r²SCAN+U single point, 2 runs (13 atoms, 64 k-points, spin-polarised): 4.1 to 4.5 min each on 4 vCPUs (AMD EPYC).", "r²SCAN+U single point, 3 runs (13 atoms, spin-polarised, light settings): from 46 s (216 k-points) to 63 s (224 k-points) on 16 vCPUs (AMD EPYC), summing to 2.6 min.", "r²SCAN+U single point with band energies, 2 runs (26 atoms, 168 k-points, spin-polarised): 35 s (bands at 46 k-points) and 61 s (bands at 156 k-points) on 16 vCPUs (AMD EPYC).", "Together these used 9.4 vCPU-hours."]}}